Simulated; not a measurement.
{"formula": "MgAs2Te4", "space_group": "R-3m", "property": "infrared spectrum", "method": {"name": "r²SCAN+rVV10, from the harmonic vibrations at Γ and the Born charges, with the response to a field in r²SCAN", "program": "dft", "known_error": "In our tests of r²SCAN on 200 measured infrared and Raman lines of 41 crystals, half of the frequencies were within 1.6% and nine in ten within 7%, soft ones worst, but no intensity was compared with a measurement."}, "notes": ["By symmetry, the optical modes are 3A1g + 3Eg, seen in Raman spectra alone; and 3A2u + 3Eu, seen in infrared spectra alone.", "Only a few kinds of bond are examined in naming a mode's motion, so it may also stretch others.", "The lines are at their harmonic, transverse frequencies. Stability away from Γ wasn't calculated. Intensities are areas, averaged over directions and for a mole of the formula as it's written. A relative one has the largest as 100, and is null where symmetry forbids the line. Brackets give the direction of the field that is absorbed. Only the main shares of the kinetic energy are given.", "The values leave out spin–orbit coupling.", "The remaining notes are on the crystal's structure and ground state.", "Without spin–orbit coupling, a narrow gap in r²SCAN+rVV10 of a compound of Sb, Te, Hg or Tl can be too wide as well as too narrow."], "values": {"infrared_active_lines": 6, "strongest_line_cm-1": 57, "its_intensity_km_per_mol": 3248, "total_intensity_km_per_mol": 6611, "highest_polar_longitudinal_frequency_cm-1": 262, "lines": [{"frequency_cm-1": 38, "symmetry": "Eg", "relative_intensity": null, "raman_active": true, "kinetic_energy": "Te 63%, As 37%"}, {"frequency_cm-1": 57, "symmetry": "A1g", "relative_intensity": null, "raman_active": true, "kinetic_energy": "Te 75%, As 25%"}, {"frequency_cm-1": 57, "symmetry": "Eu (⊥ c)", "relative_intensity": 100, "raman_active": false, "kinetic_energy": "As 56%, Te 44%", "motion": "stretches As–Te"}, {"frequency_cm-1": 73, "symmetry": "Eg", "relative_intensity": null, "raman_active": true, "kinetic_energy": "Te 66%, As 34%", "motion": "stretches As–Te"}, {"frequency_cm-1": 98, "symmetry": "A2u (∥ c)", "relative_intensity": 3, "raman_active": false, "kinetic_energy": "Te 93%"}, {"frequency_cm-1": 103, "symmetry": "Eu (⊥ c)", "relative_intensity": 51, "raman_active": false, "kinetic_energy": "Te 71%, As 16%"}, {"frequency_cm-1": 123, "symmetry": "Eg", "relative_intensity": null, "raman_active": true, "kinetic_energy": "Te 70%, As 30%", "motion": "stretches As–Te"}, {"frequency_cm-1": 124, "symmetry": "A1g", "relative_intensity": null, "raman_active": true, "kinetic_energy": "Te 100%"}, {"frequency_cm-1": 184, "symmetry": "A2u (∥ c)", "relative_intensity": 17, "raman_active": false, "kinetic_energy": "As 53%, Te 28%, Mg 19%", "motion": "stretches As–Te"}, {"frequency_cm-1": 190, "symmetry": "Eu (⊥ c)", "relative_intensity": 16, "raman_active": false, "kinetic_energy": "Mg 83%", "motion": "stretches Mg–Te"}, {"frequency_cm-1": 205, "symmetry": "A1g", "relative_intensity": null, "raman_active": true, "kinetic_energy": "As 75%, Te 25%", "motion": "stretches As–Te"}, {"frequency_cm-1": 239, "symmetry": "A2u (∥ c)", "relative_intensity": 16, "raman_active": false, "kinetic_energy": "Mg 77%, As 19%", "motion": "stretches Mg–Te"}]}, "structure": {"cell": {"a": 4.106, "c": 40.143}, "sites": [["Mg", "3a", 0, 0, 0], ["As", "6c", 0, 0, 0.423], ["Te", "6c", 0, 0, 0.1276], ["Te", "6c", 0, 0, 0.2904]], "relaxed_in": "r²SCAN+rVV10", "starting_structure": "a calculated one from the Alexandria database"}, "ground_state": {"method": "r²SCAN+rVV10", "program": "dft", "energy_above_hull_meV_per_atom": 55, "magnetic_order": "none"}, "notes_on_the_results": {"notes": ["The Born charges, as means over directions and each element's atoms, are 4.16 for Mg, 5.55 for As and −3.81 for Te. A line's dipole needn't follow from the mean Born charges, since their principal values run from 1.87 to 7.38 for As and from −5.30 to −0.35 for Te."]}, "run_times": {"this_property": ["r²SCAN+rVV10 finite-difference Γ-point phonons with their ground state (7 atoms, 128 k-points): 23 s on 16 vCPUs (AMD EPYC).", "r²SCAN DFPT permittivity and Born charges with their ground state (7 atoms, 128 k-points, 432-point k-mesh for the density and further k-points of its own for the field's response): 34 s on 16 vCPUs (AMD EPYC).", "Together these used 15 vCPU-minutes."]}}